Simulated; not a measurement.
{"formula": "Ho2Te3", "space_group": "Fddd", "property": "relaxed structure and formation energy", "method": {"name": "r²SCAN+rVV10", "program": "our DFT code"}, "notes": ["A learned potential took the relaxation's first steps, and DFT finished it. No distortion of lower symmetry was looked for, except any that an order of spins or orbitals brings, so the crystal may be unstable against one.", "The values with spin–orbit coupling rest on a further run, with no atom moved. All the others leave it out. In our tests on six compounds, our DFT code and VASP differed by 0.01 eV per atom on average in the coupling's effect on the formation energy.", "The hull is built from a list of measured and predicted phases of these elements, in the same method. Most of those were relaxed by a learned potential and then loosely by DFT, which in a few left the potential's cell as it was.", "A label such as Ho1 counts that element's sites, in the structure's order.", "Ho is calculated as trivalent, with its 4f electrons held in the core, so their moment and levels are left out. Its PAW file is pslibrary's, regenerated with an added f projector that was set by agreement with VASP.", "Holding 4f in the core leaves false steps in formation energy from one lanthanide to the next. The energy above the hull mostly cancels these steps. A frozen 4f shell overstates the lanthanides' contraction. In our r²SCAN tests against measured cells, insulators' volumes were typically 2% too large with Pr or Nd and 1 to 2% too small with Dy to Tm, against 0.5% too large with Y, La or Lu.", "Without spin–orbit coupling, a narrow gap in r²SCAN+rVV10 of a compound of Sb, Te, Hg or Tl can be too wide as well as too narrow.", "With spin–orbit coupling a gap in r²SCAN+rVV10 is usually too narrow, so it needn't be nearer the real one than the gap without.", "Its values with spin–orbit coupling are our DFT code's without it, plus the changes that VASP finds in r²SCAN, since our DFT code can't add it with our PAW files that hold 4f electrons in the core."], "structure": {"origin_choice": 2, "cell": {"a": 8.617, "b": 12.164, "c": 25.81}, "sites": [["Ho", "16g", 0.125, 0.125, 0.0421], ["Ho", "16g", 0.125, 0.125, 0.3754], ["Te", "16e", 0.3778, 0.125, 0.125], ["Te", "32h", 0.1245, 0.3758, 0.2082]], "relaxed_in": "r²SCAN+rVV10", "before_relaxation": {"source": "a calculated one from the Materials Project", "space_group": "Fddd", "origin_choice": 2, "cell": {"a": 8.696, "b": 12.269, "c": 26.017}, "sites": [["Ho", "16g", 0.125, 0.125, 0.0419], ["Ho", "16g", 0.125, 0.125, 0.3757], ["Te", "16e", 0.3747, 0.125, 0.125], ["Te", "32h", 0.1227, 0.3741, 0.2075]]}}, "values": {"formation_energy_eV_per_atom": -1.663, "energy_above_hull_meV_per_atom": 0, "band_gap_eV": 0.78, "gap_is_direct": true, "least_direct_gap_eV": 0.78, "density_g_per_cm3": 7.0, "volume_Å3_per_atom": 33.82, "magnetic_order_without_4f_moments": "none", "formation_energy_with_spin_orbit_eV_per_atom": -1.646, "band_gap_with_spin_orbit_eV": 0.47, "least_direct_gap_with_spin_orbit_eV": 0.47, "dimensions_of_bonding": 3, "is_polar": false, "nearest_neighbours_Å": {"Ho–Te": 3.04}, "neighbours": {"Ho1": "6 Te at 3.05 Å [HoTe₆ octahedron]", "Ho2": "6 Te (4 at 3.04 and 2 at 3.05 Å) [HoTe₆ octahedron]", "Te1": "4 Ho (2 at 3.04 and 2 at 3.05 Å)", "Te2": "4 Ho (1 at 3.04 and 3 at 3.05 Å)"}, "lowest_mixture_of_other_formulas": [{"formula": "Ho5Te7", "space_group": "C2/m", "share_of_atoms": 0.8, "formation_energy_eV_per_atom": -1.619, "structure_is_by_analogy": true}, {"formula": "HoTe2", "space_group": "P4/nmm", "share_of_atoms": 0.2, "formation_energy_eV_per_atom": -1.346, "structure_is_from": "the Materials Project"}], "energy_above_that_mixture_meV_per_atom": -99}, "notes_on_the_results": {"notes": ["Through its 6 Te, Ho1 shares edges with 8 Ho, and corners with 2 Ho (Ho–Te–Ho 179°). Through its 6 Te, Ho2 shares edges with 7 Ho, and corners with 4 Ho (Ho–Te–Ho 179°).", "The formation energy is relative to hcp Ho (taken without spin, though weak 5d moments would lower that metal by about 20 meV per atom in r²SCAN with 4f frozen) and trigonal Te.", "Learned potentials relaxed some other structures of this formula and put them higher, and DFT didn't calculate them, so one may still be lower. The nearest are in space groups Pnma, P2_1/m and R-3c, and are estimated to lie about 30, 40 and 40 meV per atom higher.", "The relaxed crystal is itself among the listed phases, one from the Materials Project, and the Materials Project or the COD lists a sample in its space group.", "No moments survive from a start with parallel spins.", "The band gap is direct, at Γ.", "In VASP's r²SCAN, the gap with spin–orbit coupling is 0.50 eV, against 0.82 eV without it. Its band edges weren't searched for again with spin–orbit coupling, so its gap with that may be too wide."], "on_the_method": {"known_error": "On compounds with a large volume per atom in our tests, it missed measured formation enthalpies by 0.06 eV per atom and volumes by 1.7% on average. Its competing phases and elements may have used any of our builds. Put on one zero, their energies agreed within 0.13 meV per atom in nine of ten, but about one magnetic run in fifty ended in another state."}}, "run_times": {"relaxation_and_ground_state": ["The learned potential PET-OMat, first guess at the structure, which DFT may not use (20 atoms): 6 s on 4 vCPUs (AMD EPYC).", "Our DFT code, r²SCAN+rVV10 single point (20 atoms, 15 k-points, spin-polarised): 26 s on 4 vCPUs (AMD EPYC).", "Our DFT code, r²SCAN+rVV10 single point, 2 runs (20 atoms): 14 s (75 k-points) and 15 s (72 k-points) on 16 vCPUs (AMD EPYC).", "Our DFT code, r²SCAN+rVV10 relaxation (20 atoms, 32 k-points, 5 steps): 17 s on 16 vCPUs (AMD EPYC).", "Our DFT code, r²SCAN+rVV10 single point with band energies, 2 runs (20 atoms, 48 k-points): 16 s (bands at 18 k-points) and 33 s (bands at 63 k-points) on 16 vCPUs (AMD EPYC)."]}}